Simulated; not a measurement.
{"formula": "CrSbSe", "space_group": "P2_1/c", "property": "band gap", "method": {"name": "HSE06, without phonons or spin–orbit coupling, but for the values that name the coupling", "program": "dft", "known_error": "In our tests on 44 magnetic insulators of 3d metals, HSE06 missed the measured gap, mostly an edge of absorption, by 0.7 eV on average, and was usually too wide."}, "notes": ["Whether the gap is direct is judged in the zone of the magnetic cell, which is twice as large as the crystal's primitive cell and folds its bands.", "HSE06 can open a false gap in a magnetic chalcogenide, pnictide or intermetallic compound of V, Cr, Fe, Co or Ni that is really a metal, or make a real gap far too wide: in one of our tests three times the measured one.", "That is with the moments along c, and is only an estimate, since a magnet's band edges may be other states in the two methods.", "The remaining notes are on the crystal's structure and ground state.", "r²SCAN can choose the wrong magnetic order, or give one to a crystal that really has none."], "caution": "The crystal's structure or ground state is in some doubt; see the notes after the results.", "structure": {"cell": {"a": 6.656, "b": 6.432, "c": 6.551, "beta": 105.65}, "sites": [["Cr", "4e", 0.2275, 0.0107, 0.2389], ["Sb", "4e", 0.3577, 0.6263, 0.1513], ["Se", "4e", 0.1479, 0.1233, 0.8486]], "relaxed_in": "r²SCAN", "starting_structure": "a calculated one from the Alexandria database"}, "values": {"band_gap_eV": 0.64, "gap_type": "indirect, but nearly direct", "least_direct_gap_eV": 0.65, "band_gap_with_spin_orbit_eV": 0.65}, "ground_state": {"method": "r²SCAN", "program": "dft", "energy_above_hull_meV_per_atom": 94, "band_gap_eV": 0.31, "band_gap_with_spin_orbit_eV": 0.32, "magnetic_order": "antiferromagnetic"}, "notes_on_the_results": {"notes": ["The gap with spin–orbit coupling is HSE06's, plus the 0.01 eV that the coupling adds to the gap in r²SCAN on this structure.", "The coupling changes the ground state's gap by at most a third, and on average narrows its direct gaps by under a third of the least one, so the bands are taken not to be inverted by it.", "The remaining notes are on the crystal's structure and ground state.", "The ground state's band edges weren't searched for again with spin–orbit coupling, so its gap with that may be too wide."]}, "run_times": {"this_property": ["HSE06 single point with band energies, 2 runs (24 atoms, 18 k-points, bands at 11 k-points, spin-polarised): 80 to 82 s each on 32 vCPUs (AMD EPYC).", "PBEsol+U single point, 6 runs (24 atoms, 9 k-points, spin-polarised): 13 to 24 s each on 4 vCPUs (AMD EPYC), summing to 1.8 min.", "PBEsol+U search for the lowest filling of the orbitals (24 atoms, 9 k-points, spin-polarised, light settings): 24 s on 4 vCPUs (AMD EPYC).", "Together these used 95 vCPU-minutes."]}}